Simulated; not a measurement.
{"formula": "CsCaF3", "space_group": "Pm-3m", "property": "point defect", "of": {"defect": "S on F's site"}, "method": {"name": "r²SCAN supercell at one k-point, searched from several starting structures in PBEsol, relaxed in VASP, given its energies by single points in our DFT code, corrected for its size, and set against HSE06's band edges", "program": "VASP 6.6.1 for the supercells' structures, with our DFT code for their energies, our DFT code for the band edges and the permittivity, and pydefect 0.10.1 for the correction", "known_error": "Twenty-four acceptors' levels were 0.26 eV from measured ones on average, and mostly too deep; formation energies were 0.5 eV off for Schottky and Frenkel pairs, nearly all in halides, and a like calculation of neutral oxygen vacancies was 0.8 eV off. All those tests but the oxygen vacancies' had VASP's energies for the supercells, and not our DFT code's. The cells weren't relaxed again in our DFT code, which would usually change the energies only slightly. A capture's relaxation and emission peak are more sensitive to that."}, "notes": ["The remaining notes are on the crystal's structure and ground state.", "The gap of a halide in r²SCAN is typically 25 to 35% too narrow, by our tests."], "caution": "Some of these results are doubtful; see the notes after them.", "values": {"host_band_gap_eV": 9.24, "stable_charges": [3, 2, 1, 0, -1], "further_charges_may_be_stable": true, "transition_levels": [{"charges": "+3/+2", "above_valence_band_eV": 1.89, "below_conduction_band_eV": 7.35}, {"charges": "+2/+1", "above_valence_band_eV": 2.47, "below_conduction_band_eV": 6.77}, {"charges": "+1/0", "above_valence_band_eV": 3.3, "below_conduction_band_eV": 5.94}, {"charges": "0/-1", "above_valence_band_eV": 4.94, "below_conduction_band_eV": 4.3}], "formation_energy_with_fermi_level_at_valence_band_top_eV": {"+3": -5.06, "+2": -3.17, "+1": -0.71, "0": 2.59, "-1": 7.53}, "formation_energy_with_fermi_level_in_mid_gap_eV": 2.59, "growth_for_these_energies": {"favours_the_defect": "most", "chemical_potentials_from_elements_at_0_K_eV": {"S": -0.41, "F": -4.11}, "in_equilibrium_with": ["solid CaF₂ from the Materials Project", "solid CaS from the Materials Project", "solid Cs₂S₃ from the Materials Project"]}, "unpaired_electrons": {"+3": 0, "+2": 1, "+1": 0, "0": 1, "-1": 0}, "capture_of_a_carrier": {"charge_before": -1, "captures": "hole", "zero_phonon_line_eV": 4.94, "relaxation_energy_eV": null, "mean_phonon_energy_meV": null, "huang_rhys_factor": null, "classical_barrier_to_nonradiative_capture_eV": null, "emission_peak_if_radiative_eV": null, "emission_width_at_300_K_eV": null}}, "structure": {"cell": {"a": 4.517}, "sites": [["Cs", "1a", 0, 0, 0], ["Ca", "1b", 0.5, 0.5, 0.5], ["F", "3c", 0, 0.5, 0.5]], "relaxed_in": "r²SCAN", "starting_structure": "a calculated one from the Materials Project"}, "ground_state": {"method": "r²SCAN", "program": "our DFT code", "energy_above_hull_meV_per_atom": 0, "magnetic_order": "none"}, "notes_on_the_results": {"notes": ["Charges from +3 to −1 were calculated, in a supercell of 50 atoms whose images lie 10.1 Å apart. There, at one mean-value k-point, away from Γ, VASP relaxed 17 defect structures with PBEsol, and then, with r²SCAN, the best at each charge that the defect held. A relaxation stops, often at its first step in the second functional, once it is predicted to gain under 4 meV more in the first or 8 meV in the second, and that gain is counted. One that runs out of steps may have up to 50 meV left. The size correction (after Kumagai and Oba) uses a static permittivity of 8.1.", "Aligned by the mean electrostatic potential, HSE06's valence-band top lies 1.04 eV below r²SCAN's, and its conduction-band bottom 0.16 eV above r²SCAN's, whose gap is 8.04 eV with the supercell's settings. Unless it is said below, a deep level stays put while those edges move, so its depth changes by that edge's shift.", "The formation energies and levels are from single points in our DFT code with r²SCAN, at the same k-point, on the structures that VASP relaxed: the perfect cell's and the defect's at charges of +3, +2, +1, 0 and −1. The elements' energies are our DFT code's too, as the chemical potentials are. The structures, the spins, the orbitals that decide which states count and the relaxation that follows a capture are VASP's. So are r²SCAN's own gap and band edges above, and the energy by which the perfect crystal traps a carrier, which therefore compares only roughly with the energies here.", "At a charge of −1, it has 2 Ca at 2.52 Å and 4 Cs at 3.28 Å, where F had 2 Ca at 2.26 Å and 4 Cs at 3.19 Å. At a charge of 0, with one unpaired electron and 86% of the atoms' spin on one S, it has 2 Ca at 2.60 Å and 4 Cs at 3.30 to 3.35 Å, where F had 2 Ca at 2.26 Å and 4 Cs at 3.19 Å. At a charge of +1, it has 1 F at 1.78 Å and 2 Cs at 3.35 Å, where F had 2 Ca at 2.26 Å and 4 Cs at 3.19 Å (of which 2 Cs are now 3.41 Å away and 2 Ca are now 2.66 to 2.70 Å away), and one F atom has moved 1.5 Å towards the defect's site. At a charge of +2, with one unpaired electron and 77% of the atoms' spin on one S, it has 2 F at 1.79 to 1.95 Å and 2 Cs at 3.31 Å, where F had 2 Ca at 2.26 Å and 4 Cs at 3.19 Å (of which 2 Cs are now 3.62 Å away and 2 Ca are now 2.69 to 2.87 Å away), and lies 0.3 Å off the site, and one F atom has moved 1.7 Å towards the defect's site. At a charge of +3, it has 3 F at 1.66 to 1.93 Å and 2 Cs at 3.00 to 3.22 Å, where F had 2 Ca at 2.26 Å and 4 Cs at 3.19 Å (of which 2 Cs are now 4.10 to 4.31 Å away and 2 Ca are now 2.68 to 3.57 Å away), and lies 1.2 Å off the site, and one F atom has moved 2.4 Å towards the defect's site.", "At a charge of −1 the defect can capture a hole from the valence-band top, which frees 4.94 eV. The energy that the atoms then give to phonons is too sensitive to the small forces that were left on the initial structure, so it isn't given, and nor is what follows from it. Any error in HSE06's gap passes into these energies. The hole is taken from its band's edge, though by this method it first traps itself in this crystal, by 1.48 eV, which would lower the zero-phonon line by as much.", "F₂ is taken as no richer than at 1000 K and 1 bar, and all else is at 0 K. With the Fermi level less than 1.69 eV above the valence-band top, or less than 1.71 eV below the conduction-band bottom, its energy is below zero, so it would form until it had pushed the Fermi level back.", "The size correction reaches 2.6 eV, so the energy at a charge of +3 is less sure. No charge more positive than +3 was calculated, though it may reach one, so a level may be missing, and the formation energy too high. Only the nearest neighbours are listed, so longer bonds may be left out. HSE06 often makes so wide a gap too narrow, by a few tenths of an eV or, in the widest, by over 2 eV, so levels may lie further from one edge or both than is given, and one just inside the true gap may be missed. The edges' error also passes into the formation energies of charged states, and of those with a shallow or localised carrier."]}, "run_times": {"this_property": ["Our DFT code, r²SCAN single point (5 atoms, 5×5×5 k-mesh): 4 s on 4 vCPUs (Intel Xeon).", "Our DFT code, HSE06 single point with band energies (5 atoms, 54 k-points, bands at 1 k-point): 6 s on 16 vCPUs (AMD EPYC).", "Our DFT code, r²SCAN single point with band energies (5 atoms, 256 k-points, bands at 4 k-points): 5 s on 4 vCPUs (Intel Xeon).", "Our DFT code, r²SCAN DFPT Γ-point phonons, permittivity and Born charges with their ground state (5 atoms, 5×5×5 k-mesh, further k-points of its own for the field's response): 15 s on 4 vCPUs (AMD EPYC).", "pydefect, finite-size charge corrections, 19 runs: 1 to 3 s each on 4 vCPUs, summing to 34 s.", "Our DFT code, r²SCAN single point, 6 runs (50 atoms, 1 k-point): from 21 s to 4.4 min (spin-polarised) on 4 vCPUs (Intel Xeon), summing to 10 min.", "Its runs, timed or not, include those on the perfect crystal, and any on an element, but not those behind its hull of competing phases."]}}